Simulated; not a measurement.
{"step": "PF3* → PF2* + F*", "face": "Co(0001)", "about": "Part of a network of reactions for the thermal atomic layer deposition of Co on itself. The slab was cut from the crystal at rev-vdW-DF2's lattice (a = 2.478, c = 4.003 Å), and is 6.0 Å thick, with its lowest 50% of atoms held. It's a magnet in rev-vdW-DF2, with up to 1.7 μB on an atom, and the learned potentials that proposed its structures take no spin. In rev-vdW-DF2's tests of this slab with Cl, CO and an adatom, a finer k-mesh than the energies' moved an energy of adsorption by up to 0.02 eV (1.2%), a wider cell (where the site was the same) by 0.01 eV (0.7%), and more held layers by 0.02 eV (0.9%), where the percentages are of those energies' mean size. r²SCAN+rVV10 makes the clean slab a stronger magnet than rev-vdW-DF2 does (1.80 μB an atom against 1.67), and can stand apart on it: counted from CH₄ and H₂, it puts a C atom 0.67 eV higher, against at most 0.13 on the pure metals without spin.", "method": "Plane-wave PAW DFT in our DFT code. rev-vdW-DF2 made the structures and vibrations, from starts that learned potentials proposed, and r²SCAN+rVV10, optB88-vdW and RPBE are single points on those structures. optB88-vdW is close kin to rev-vdW-DF2, so their agreement shows little, and RPBE has no dispersion, so it binds large fragments too weakly. A star marks what is adsorbed. Each fragment is alone in its cell on a clean face, where a film that grows is crowded and rough. Energies are electronic, with no zero-point energy unless they say so. The slab is Co64, with its lowest 32 atoms held, in a cell of 0.85 nm² by 22.5 Å, with a dipole correction. Its k-mesh is 2×2 shifted for structures and 3×3 shifted for energies, which are extrapolated from a Gaussian smearing of 0.2 eV. Each energy had a search for lower electronic states. rev-vdW-DF2's also tested for a magnet, and the other methods have spin only where it found one. Wavenumbers are with the slab held still, so by the reduced mass the stretch of a bond to one of its atoms is too low, by up to about half where that atom is much the lighter. Reactants and products are each at their lowest found, and apart, from runs that aren't among those timed here. Free molecules and solids were relaxed in rev-vdW-DF2 too, in cells and meshes of their own, and each method has one cutoff for them and the slab. Atoms count as bonded within 1.22 times the sum of their covalent radii plus 0.1 Å, and hollows of different stacking aren't told apart.", "search": "The learned potential PET-MAD began 18 scans and 40 guesses with the bonds half made, and refined the lowest, which it also tried at 24 other places. Another learned potential climbed from 32 copies of the lowest tops. DFT tried 3 of the lowest paths, and a lower one may exist. Moves between sites and conformers are taken to be faster than the step. One calculator jumped between all these structures, which is the likely cause of any warning on its trajectory's energy.", "known_errors": ["Against 15 barriers of small molecules on Ru, Rh, Ir and NiAl, derived from measurements (three are those of functionals that match molecular beams, one of them RPBE), the mean absolute error was 0.41 eV (46% of the mean size) in rev-vdW-DF2, 0.50 (55%) in r²SCAN+rVV10, 0.35 (39%) in optB88-vdW and 0.16 (18%) in RPBE. On average rev-vdW-DF2 put the 7 from the gas 0.56 eV (77%) too low, the 5 splittings on the surface 0.29 eV (31%) too low and the 3 recombinations 0.28 eV (22%) too high. In rev-vdW-DF2, 29 differences between them of over 0.2 eV (0.87 on average) were 58% off, and 86% had the right sign. So rev-vdW-DF2 missed our pass mark (0.2 eV and 25%, with differences under 50% off and 85% right in sign). RPBE met it. Trends between faces are barely tested. No measured case had a halogen, a precursor or a large ligand, or was on Mo or a silicide.", "A random 162 steps were searched again on PET-MAD alone, about three times as hard and from another seed. In rev-vdW-DF2 its top was over 0.1 eV lower (about 14% of a typical barrier) in 24, and that much higher in 11. Only 10 of the lower ones were converged saddles that lead to the products, and those were at most 0.5 eV lower.", "As a test of the program alone, VASP made r²SCAN+rVV10 single points on the same structures for 1099 steps of smaller fragments without spin. Its barriers differed from our DFT code's by a mean 0.004 eV (0.6% of their mean size), and by at most 0.03."], "outcome": "The top is a saddle that was converged on DFT's forces, with a negative curvature along its mode. DFT relaxations from its two sides gave the structures before and after it. Those could stop at 0.05 eV/Å, so either may be a shelf and no true minimum.", "top_above_the_reactants_eV": {"rev-vdW-DF2": 1.02, "r²SCAN+rVV10": 1.09, "optB88-vdW": 1.04, "RPBE": 1.2, "range": "0.18 eV, 17% of their mean size (0.07 eV without RPBE)"}, "top_above_the_free_molecule_eV": {"rev-vdW-DF2": -0.48, "r²SCAN+rVV10": -0.68, "optB88-vdW": -0.45, "RPBE": 0.35, "range": "1.03 eV, 210% of their mean size (0.23 eV without RPBE)", "signs": "differ, but only by RPBE's"}, "reaction_energy_eV": {"rev-vdW-DF2": 0.04, "r²SCAN+rVV10": -0.1, "optB88-vdW": 0.06, "RPBE": 0.24, "range": "0.34 eV, 309% of their mean size (0.16 eV without RPBE)", "signs": "differ"}, "rates": {"about": "By transition-state theory, at kT/h over the highest in free energy of the top and the two sides, with no tunnelling, diffusion or count of equivalent paths. Where two fragments meet, a constant is per site, and is to be multiplied by both coverages. The adsorbate's atoms vibrate harmonically on a rigid slab, with imaginary modes and those under 50 cm⁻¹ raised to that, which understates the entropy of what is loosely bound.", "°C": [200, 300, 400], "forward": {"rev-vdW-DF2_zero_point_change_to_the_top_eV": -0.05, "rev-vdW-DF2_prefactor_over_the_top_at_300_°C_per_s": "4.0e+12", "log10_rate_constant_per_s": {"rev-vdW-DF2": [2.2, 4.1, 5.4], "r²SCAN+rVV10": [1.4, 3.4, 4.8], "optB88-vdW": [2.0, 3.9, 5.2], "RPBE": [0.3, 2.5, 4.0], "range": [1.9, 1.6, 1.4], "range_without_RPBE": [0.8, 0.7, 0.6]}}, "backward": {"rev-vdW-DF2_zero_point_change_to_the_top_eV": -0.01, "rev-vdW-DF2_prefactor_over_the_top_at_300_°C_per_s": "5.7e+12", "log10_rate_constant_per_s": {"rev-vdW-DF2": [2.4, 4.2, 5.5], "r²SCAN+rVV10": [0.1, 2.3, 3.9], "optB88-vdW": [2.4, 4.2, 5.5], "RPBE": [2.6, 4.4, 5.6], "range": [2.5, 2.1, 1.7], "range_without_RPBE": [2.3, 1.9, 1.6]}}, "from_the_gas": {"about": "Of an ideal gas that is trapped at every collision, and then either leaves or takes this step, on 15 sites a nm².", "collisions_per_site_and_s_at_10_Pa": [8600.0, 7800.0, 7200.0], "log10_chance_per_collision": {"rev-vdW-DF2": [-0.1, -0.3, -0.6], "r²SCAN+rVV10": [0.0, 0.0, 0.0], "optB88-vdW": [-0.1, -0.4, -0.7], "RPBE": [-8.0, -7.2, -6.6], "range": [8.0, 7.2, 6.6], "range_without_RPBE": [0.1, 0.4, 0.7]}}}, "in_rev-vdW-DF2": {"apart": {"PF3*": "P to 1 Co", "F*": "F to 3 Co", "PF2*": "P to 4 Co"}, "along_the_path": {"before": {"eV_against_the_top_on_the_structures_mesh": -0.99, "parting_P2–F3_Å": 1.59, "bonded": "P to 1 Co"}, "top": {"eV_against_the_top_on_the_structures_mesh": 0.0, "parting_P2–F3_Å": 2.15, "bonded": "P to 3 Co; F to 1 Co"}, "after": {"eV_against_the_top_on_the_structures_mesh": -0.71, "parting_P2–F3_Å": 3.08, "bonded": "P to 3 Co; F to 3 Co"}}, "at_the_top": {"bonds_to_the_slab_Å": {"P2–Co(s)": [2.08, 2.18, 2.79], "F3–Co(s)": [2.02]}, "own_bonds_Å": {"F1–P2": 1.59, "P2–F3": 2.15, "P2–F4": 1.59}, "bader_charge_e": -0.56, "bader_charges_e": {"F1": -0.79, "P2": 1.66, "F3": -0.65, "F4": -0.79}, "work_function_eV": {"clean": 5.21, "with_it": 5.61}, "d_band_centre_of_the_bonded_atoms_when_clean_eV": -1.39, "moment_of_the_cell_μB": {"clean": 106.89, "with_it": 105.79}, "largest_move_of_a_slab_atom_Å": 0.14, "wavenumbers_cm-1": "213i 45 60 141 155 201 215 257 369 434 789 810", "structure_Å": "F1 0.00 0.00 2.87; P2 -0.03 1.16 1.78; F3 -2.16 1.12 2.02; F4 -0.04 2.36 2.82; Co(s) -1.45 1.11 0.13; Co(s) 1.13 1.13 0.05; Co(s) -0.17 3.29 -0.01"}}, "notes": ["No barrier was sought between the gas and its adsorbed state."], "run_times": ["a search for a fragment's poses with the learned potential PET-MAD (68 atoms): 692 s on 16 vCPUs (Intel Xeon).", "a search for a step's saddles with the learned potential PET-MAD (68 atoms): 646 s on 16 vCPUs (Intel Xeon).", "rev-vdW-DF2 search for a saddle and its ends in our DFT code, with the learned potential PET-MAD choosing the steps (68 atoms): 3,138 s on 16 vCPUs (Intel Xeon).", "rev-vdW-DF2 relaxation of a slab in our DFT code (64 atoms): 82 s on 16 vCPUs (Intel Xeon).", "rev-vdW-DF2 single point on a slab in our DFT code, with a search for lower electronic states, 3 runs (64 to 68 atoms): 138 to 294 s each on 16 vCPUs (AMD EPYC, Intel Xeon).", "r²SCAN+rVV10 single point on a slab in our DFT code, with a search for lower electronic states, 2 runs (64 to 68 atoms): 241 to 535 s each on 16 vCPUs (AMD EPYC, Intel Xeon).", "optB88-vdW single point on a slab in our DFT code, with a search for lower electronic states, 2 runs (64 to 68 atoms): 277 to 327 s each on 16 vCPUs (Intel Xeon).", "RPBE single point on a slab in our DFT code, with a search for lower electronic states, 2 runs (64 to 68 atoms): 124 to 301 s each on 16 vCPUs (AMD EPYC, Intel Xeon).", "searches for saddles and their ends with a learned potential, and not DFT (68 atoms): 16 s on one shared H100.", "rev-vdW-DF2 force constants of an adsorbate by finite differences in our DFT code (68 atoms): 476 s on 16 vCPUs (Intel Xeon)."]}